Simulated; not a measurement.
{"formula": "BaO2", "space_group": "I4/mmm", "property": "self-trapping of a carrier as a small polaron", "of": {"carrier": "electron"}, "method": {"name": "r²SCAN supercell at one k-point, searched from several distortions in PBEsol, with the carrier's self-interaction avoided by taking its energy from an orbital of the distorted, neutral cell and its forces from a run with a twentieth of it, and corrected for the cell's size", "program": "VASP 6.6.1, with our DFT code for the permittivities, and pydefect 0.10.1 for the correction", "known_error": "In 34 cases in oxides and halides, of which only three were free holes, it agreed with measurement on whether a carrier traps itself."}, "notes": ["The remaining notes are on the crystal's structure and ground state.", "The gap in r²SCAN is typically 20 to 30% too narrow, by our tests."], "caution": "Some of these results are doubtful; see the notes after them.", "structure": {"cell": {"a": 3.81, "c": 6.858}, "sites": [["Ba", "2a", 0, 0, 0], ["O", "4e", 0, 0, 0.3921]], "relaxed_in": "r²SCAN", "starting_structure": "a measured one from the Crystallography Open Database"}, "values": {"trapping_energy_eV": null}, "ground_state": {"method": "r²SCAN", "program": "our DFT code", "energy_above_hull_meV_per_atom": 0, "magnetic_order": "none"}, "notes_on_the_results": {"notes": ["The supercell has 48 atoms, and its images lie 10.3 Å apart. In that cell, at one mean-value k-point, away from Γ, VASP relaxed two starting distortions with PBEsol, and then with r²SCAN the two lowest that stayed localised. In r²SCAN, at that k-point, the undistorted cell's lowest empty orbital is 100% on Ba, counting only what lies within spheres about the atoms, which would miss much of it if it is s-like. The electron's level is the energy of the lowest empty orbital of the distorted, neutral cell.", "Self-trapping energy: not settled, since from one starting structure its level reached the other band edge, which a semilocal gap puts too near, and the method can't follow it there.", "In the lowest localised structure that was reached in r²SCAN, by a relaxation that didn't finish, the electron gains 1.59 eV over a free one at the conduction-band bottom, and its level lies 3.13 eV below that edge. That energy includes anything that the crystal would gain by the same distortion without the electron. These numbers, and the structure below, are only for information and may be wrong.", "The carrier is shared by two O that were already bonded, and hold 44% of its orbital each. Their bond lengthens from 1.49 to 1.86 Å. The first O's 5 bonds to Ba, of 2.68 to 2.80 Å, change by between −0.20 and +0.03 Å.", "These energies already include pydefect's correction for the cell's small size, mostly for the ions' polarisation beyond it. It lowers the electron's energy by 0.41 eV and deepens its level by 0.87 eV, but those parts depend on the supercell. The correction uses a high-frequency permittivity of 3.3 to 3.5 by axis, and a static permittivity of 13.0 to 14.5 by axis.", "The remaining notes are on the crystal's structure and ground state.", "Learned potentials relaxed some other structures of this formula and put them higher, and DFT didn't calculate them, so one may still be lower."]}, "run_times": {"this_property": ["Our DFT code, r²SCAN single point (3 atoms, 200 k-points): 3 s on 4 vCPUs (Intel Xeon).", "Our DFT code, r²SCAN DFPT Γ-point phonons, permittivity and Born charges with their ground state (3 atoms, 7×7×7 k-mesh, 7×7×7 k-mesh for the density and further k-points of its own for the field's response): 7 s on 4 vCPUs (AMD EPYC).", "pydefect, finite-size charge corrections, 4 runs: 2 to 3 s each on 4 vCPUs (AMD EPYC), summing to 10 s."]}}